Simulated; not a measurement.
{"material": "amorphous Ta₇₁Al₁₈Ba₁₁ oxide", "nominal_atomic_percent": {"Al": 5.71, "Ba": 3.49, "O": 68.3, "Ta": 22.5}, "how_its_cells_were_made": "The learned potential PET-MAD-S 1.6 cooled 6 melts of about 99 atoms (starting temperature 4000 to 4500 K) at 89 to 99 K/ps, with its pressure corrected to DFT's, to 45% of their starting temperature, and then to 300 K in a few ps. VASP, in r²SCAN+rVV10 without spin, then relaxed each glass's atoms and volume at 0 K. Springs kept the hot anions from pairing. So fast a quench leaves more disorder than a real glass has, and the composition may really crystallise or unmix.", "cell": "Number 6 of 6. One cell's values scatter about the glass's.", "atoms_in_the_cell": {"Al": 6, "Ba": 4, "O": 68, "Ta": 22}, "structure": {"method": "A learned potential's quench, last relaxed in r²SCAN+rVV10 by our DFT code.", "cubic_cell_side_angstrom": 11.225, "positions_angstrom": {"Al": [[10.81, 6.33, 4.19], [10.93, 3.55, 5.11], [6.36, 6.98, 9.06], [3.11, 8.74, 7.29], [4.52, 9.83, 1.16], [4.81, 1.4, 1.57]], "Ba": [[8.17, 6.95, 2.06], [2.72, 7.21, 3.17], [1.43, 5.65, 7.21], [1.35, 1.58, 10.26]], "O": [[7.76, 0.45, 0.1], [4.67, 2.57, 3.03], [9.78, 2.09, 9.84], [0.73, 0.26, 2.09], [1.65, 9.6, 6.72], [7.42, 9.31, 3.3], [7.95, 7.46, 9.6], [3.27, 2.22, 0.83], [0.86, 2.87, 6.26], [3.55, 0.03, 2.1], [7.24, 2.85, 3.75], [10.36, 0.04, 11.12], [2.67, 7.9, 8.77], [0.54, 5.0, 4.71], [4.04, 4.98, 3.02], [7.29, 4.02, 7.27], [4.26, 10.06, 7.58], [5.48, 10.79, 5.3], [4.21, 4.56, 0.31], [2.19, 4.13, 9.31], [7.24, 10.33, 9.32], [3.48, 7.41, 6.16], [10.88, 6.45, 2.43], [10.55, 9.46, 3.31], [8.98, 9.26, 1.08], [10.24, 2.62, 3.81], [6.36, 4.86, 2.15], [9.11, 6.25, 4.59], [5.99, 0.19, 2.25], [4.42, 4.66, 5.38], [0.27, 0.51, 7.79], [6.22, 9.18, 0.77], [11.21, 7.89, 8.76], [1.37, 10.07, 9.55], [1.74, 4.88, 1.78], [7.34, 3.26, 9.94], [8.03, 5.06, 0.24], [10.37, 9.56, 6.35], [9.56, 4.05, 6.08], [4.14, 5.63, 7.91], [6.69, 5.34, 4.98], [4.57, 8.98, 2.8], [2.03, 2.39, 3.26], [5.56, 2.21, 6.41], [8.93, 2.87, 1.23], [9.73, 4.93, 9.21], [5.33, 8.36, 9.21], [9.69, 10.1, 8.95], [3.31, 8.76, 0.39], [5.78, 5.63, 10.03], [4.66, 10.94, 10.9], [9.32, 6.59, 7.29], [1.64, 6.58, 10.92], [8.03, 1.35, 8.24], [3.05, 0.77, 5.2], [5.5, 0.75, 8.34], [2.92, 1.28, 7.62], [0.61, 7.58, 4.9], [8.9, 0.3, 2.55], [10.17, 6.74, 11.07], [5.94, 2.5, 0.74], [2.06, 9.75, 3.88], [0.58, 0.31, 4.89], [5.69, 7.74, 5.04], [10.99, 4.09, 0.16], [0.59, 8.91, 0.67], [4.91, 3.15, 9.11], [6.6, 6.52, 7.33]], "Ta": [[0.06, 9.76, 8.04], [10.66, 10.17, 1.39], [8.79, 0.34, 9.75], [5.65, 4.1, 3.79], [5.43, 10.23, 9.32], [6.23, 4.25, 0.27], [5.79, 9.34, 4.15], [5.03, 6.2, 6.24], [9.61, 6.84, 9.21], [7.43, 10.41, 1.5], [4.52, 0.67, 6.6], [6.6, 2.56, 8.15], [1.43, 1.14, 6.45], [9.19, 3.7, 10.61], [3.93, 4.63, 9.55], [0.34, 9.47, 4.84], [1.94, 8.44, 10.44], [3.03, 3.56, 2.13], [8.75, 2.13, 2.88], [0.31, 5.76, 0.78], [8.32, 5.41, 6.18], [2.14, 0.41, 3.31]]}}, "density": {"method": "The volume that VASP's r²SCAN+rVV10 gave after the learned potential's quench.", "known_error": "It was 4% from the measured density (root mean square) in 45 oxide glasses and dense films.", "g_per_cm3": 6.79}, "thermal_conductivity": {"method": "Calculated by the harmonic theory of Allen and Feldman, in r²SCAN+rVV10 without spin, by our plane-wave PAW DFT code. That relaxed the cell's atoms again at its volume, to 0.003 eV/Å, and found its force constants by perturbation theory, at 500 eV and Γ. They were interpolated to 4×4×4 wavevectors, with the long-ranged forces of the Born charges. A mode's diffusivity sums its couplings to the others by the heat flux, and we gave that sum's delta function a Gaussian's standard deviation of 1.1 meV, which is four spacings of the lower half of the modes. The modes have Bose–Einstein statistics, and the structure is frozen at every temperature. Anharmonicity, the long free paths of sound waves, any electrons' heat and a film's interfaces are left out.", "known_error": "It usually reads low, and it failed its check on films. For about 55 bulk oxide glasses at room temperature, it gave a median 0.8 of the measured value, and 0.65 to 1.1 for eight in ten. About a quarter of those were measured as diffusivities, which we multiplied by our own heat capacities. For 19 oxide and nitride films the median was 0.8 too, but that range was 0.5 to 1.6, and it predicted the changes between one laboratory's films no better than assuming none. In–Zn and In–Ga–Zn oxides read 0.45 to 0.75, and no oxide of Hf or Zr could be checked. Other temperatures are nearly unchecked, and the cold values can be much lower still, as Si₃N₄'s was at 100 K.", "cautions": ["Some of these results are doubtful; see the notes after them."], "at_300_k_w_per_m_k": 0.605, "along_x_y_and_z_at_300_k_w_per_m_k": [0.585, 0.598, 0.632], "by_temperature_w_per_m_k": {"100 K": 0.319, "150 K": 0.426, "200 K": 0.504, "250 K": 0.562, "300 K": 0.605, "400 K": 0.661, "500 K": 0.693, "600 K": 0.713}, "notes_on_the_results": {"cautions": ["In this cell, some interpolated modes away from Γ are imaginary, and are left out."]}}, "dielectric_response": {"method": "Perturbation theory in r²SCAN+rVV10 by our DFT code, on a shifted 2×2×2 mesh, with the ions' part from the harmonic modes at Γ. One soft mode can dominate that part in a cell.", "known_error": "These weren't themselves checked against measurements. In 356 oxide cells both constants were a median 2% above those of a method in VASP, whose static constant erred by about 25% against measured oxides. That one was 1.6 to 1.8 times too high for five of nine films with much La or Zr, and only 0.4 to 0.6 of the four highest measured constants, those of Nb₂O₅, SrTa₂O₆, LaLuO₃ and a bismuth borate.", "electronic_dielectric_constant": 3.83, "static_dielectric_constant": 17.1, "mean_born_charges_e": {"Al": 3.25, "Ba": 2.89, "O": -2.31, "Ta": 5.74}}, "run_times": ["r²SCAN+rVV10 relaxation, perturbation theory with a field and Allen–Feldman sums in our DFT code (100 atoms): 694 s on 16 vCPUs (AMD EPYC)."]}